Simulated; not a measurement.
{"property": "hyperfine couplings of a paramagnetic defect, as ESR and ENDOR would see them", "host": "bixbyite Y₂O₃", "formula": "Y2O3", "defect": "Al on a site of Y next to Al on a site of Y", "symbol": "Al_Y–Al_Y", "charge": 1, "spin_S": "1/2", "lies_on": "site 2 of Y's 2 kinds (6 O at a mean 2.28 Å in the crystal) and site 2 of Y's 2 kinds (6 O at a mean 2.28 Å in the crystal)", "method": "Every coupling is calculated by DFT, and not measured, in the plane-wave PAW program VASP 6.6.1 (a patched build), with the tensors as in Szász, Hornos, Marsman and Gali (Phys. Rev. B 88, 075202). Each is under its method's name: the screened hybrid HSE06; DD-PBE0, an unscreened hybrid with a share of 1/ε∞ = 0.267 of exact exchange (with ε∞ from r²SCAN in our DFT code); the meta-GGA r²SCAN; or the GGA PBEsol. With less exact exchange a trapped carrier tends to spread further. The cell has 160 sites, on r²SCAN's lattice from our DFT code, with the Γ point alone, a cutoff of 400 eV and the PAW files Al_GW, O and Y_sv. The starting structure and the spin came from an earlier search over sites, shapes and spins, in r²SCAN and HSE06 in our DFT code. HSE06 relaxed it at that spin, aiming at forces under 0.05 eV/Å. Each method was then made self-consistent at that one structure and spin, from HSE06's orbitals. The contact term includes VASP's perturbative term for the core's polarisation at O, which VASP finds with a GGA's potential in every method. It leaves out the frozen core's polarisation at Al and Y. The calculation is scalar-relativistic, with no spin–orbit coupling, and so has no g shift and no orbital term. It has no vibrations either. Nuclear spins, moments and abundances are from EasySpin's table, after Stone (IAEA INDC(NDS)-0658 and 0650).", "lab_check": "For nuclei other than transition-metal guests' own, the method passed its check against 73 measured couplings of 45 centres: HSE06's median error in a coupling's size was 7%, with 65 within 30%. DD-PBE0's was 7%, r²SCAN's 10% and PBEsol's 19%. HSE06's median error in 16 measured quadrupole couplings' sizes was 8%, and 58 of 71 centres had the point group of their source's model. Signs weren't checked, and many of the measured values were read from abstracts or from others' tables. Another 8 measured centres have no finished calculation.", "known_error": "In tests in HSE06 on a few centres, the largest coupling of the atom with the most spin changed by up to 7% in a cell twice as large (5 centres, in SiC, AlN, Si₃N₄ and HfO₂), by up to 3% with a higher cutoff and finer grids (9 centres), and by under 1% when relaxed further (10). In the first two of those tests, weaker couplings changed by up to 11% and 6%. All of those were at the Γ point. For five more centres in smaller cells of InGaZnO₄, In₂O₃ and ZnO, three of them at a mean-value point, the higher cutoff and finer grids changed none by over 4%. In narrower gaps the spin reaches further, and the errors are larger: for Se⁺ in Si, in PBEsol, 512 sites on a mesh changed the nearest Si's coupling by about 20%, and a weaker one by over a factor of two. Each PAW file was tested on a few small radicals or free ions, against all-electron X2C in PySCF in the same functional, with the coupling's operator by our own code. Each isotope below has VASP's error in a for the worst test with s-like spin, and for the worst with pure p or d spin, whose a comes from polarisation alone, where there was such a test. Those errors are percentages of the all-electron HSE06 value, and a positive one lies on the side away from zero. With p or d spin, much of r²SCAN's and PBEsol's difference from HSE06 in a is this error in the core's treatment, so b and the atoms' spins compare the functionals more fairly. The field gradients weren't tested in that way. Quadrupole couplings of B, Zn, Ga, Ge and In may be somewhat off. Searching 61 defects again, with three times the random moves, found a lower state at 7 of their 183 stable charges (4%).", "definitions": "Couplings are for H = S·A·I, with the state's whole spin S, and include the sign of the isotope's magnetic moment. The isotropic part a is the contact term. The axial part b is half of the dipolar principal value of largest size, so an axial tensor has a + 2b along its axis and a − b across it. At g = 2, 28.0 MHz splits a line by 1 mT. Vzz is the electric field gradient's principal value of largest size, and η is |Vxx − Vyy|/|Vzz|. In the methods other than HSE06, b and Vzz are from the principal values whose axes lie nearest to HSE06's. An atom's spin is the net spin, in electrons, of all the space that is nearer to it than to any other atom, so a vacancy's is shared among its neighbours. The parts by angular momentum are those within its PAW sphere, which misses much of a diffuse orbital and can take in some of a neighbour's. Places are in Å from the defect's middle. They and the axes are in the Cartesian frame of the primitive cell below. A small v is a vacancy.", "notes": ["The search met a lower state, at this charge or another, in which the host had rearranged further or another defect had formed. That state wasn't taken as a start.", "The quadrupole coupling of Al may be somewhat too small, through its PAW file."], "structure_in_HSE06": {"in_words": "One Al lies 0.34 Å from a 6-fold site of Y, with 4 O at 1.82 to 1.88 Å. One Al lies 0.38 Å from a 6-fold site of Y, with 5 O at 1.85 to 1.97 Å. Those two atoms are 4.18 Å apart.", "atoms_as_element_x_y_z_spin": ["Al 1.46 -1.49 -0.14 0.00", "Al -1.46 1.49 0.14 -0.01", "O 0.70 -0.42 1.12 0.07", "O 2.65 -2.46 0.83 0.00", "O -2.19 2.33 -1.34 0.10", "O 2.56 -0.46 -1.23 0.01", "O 0.51 -2.47 -1.43 0.01", "O -0.02 2.53 0.82 0.00", "O -2.35 -0.07 0.81 0.00", "O -2.64 2.51 1.32 0.00", "O -0.48 0.53 -1.28 0.84", "O -0.27 -3.14 1.27 0.00"]}, "spin_on_all_atoms_by_element": {"HSE06": {"Al": -0.01, "O": 1.03, "Y": -0.01}, "DD-PBE0": {"Al": -0.01, "O": 1.03, "Y": -0.01}, "r²SCAN": {"Al": -0.01, "O": 1.03, "Y": -0.01}, "PBEsol": {"Al": -0.01, "O": 1.02, "Y": -0.01}}, "isotopes": {"²⁷Al": {"I": "5/2", "γ/2π_MHz/T": 11.103, "Q_barn": 0.1466, "natural_abundance_percent": 100.0, "tests_on_radicals": {"with s-like spin": {"all_electron_a_in_HSE06_MHz": 640, "VASP's_error_percent": {"HSE06": -1, "r²SCAN": -5, "PBEsol": 0}}, "with pure p spin": {"all_electron_a_in_HSE06_MHz": -118, "VASP's_error_percent": {"HSE06": 4, "r²SCAN": 11, "PBEsol": -4}}, "VASP's_error_in_b_in_HSE06_percent": 0}}, "¹⁷O": {"I": "5/2", "γ/2π_MHz/T": -5.774, "Q_barn": -0.0256, "natural_abundance_percent": 0.038, "tests_on_radicals": {"with s-like spin": {"all_electron_a_in_HSE06_MHz": -275, "VASP's_error_percent": {"HSE06": 3, "r²SCAN": 15, "PBEsol": 6}}, "with pure p spin": {"all_electron_a_in_HSE06_MHz": -58.8, "VASP's_error_percent": {"HSE06": 5, "r²SCAN": 69, "PBEsol": 19}}, "VASP's_error_in_b_in_HSE06_percent": 2}}, "⁸⁹Y": {"I": "1/2", "γ/2π_MHz/T": -2.095, "natural_abundance_percent": 100.0, "tests_on_radicals": {"with pure d spin": "none", "with s-like spin": {"all_electron_a_in_HSE06_MHz": -782, "VASP's_error_percent": {"HSE06": 3, "r²SCAN": 4, "PBEsol": 3}}, "VASP's_error_in_b_in_HSE06_percent": 8}}}, "about_the_shells": "No symmetry was imposed on the runs. The approximate point group has those of the crystal's operations that keep the nearby atoms within 0.07 Å (0.2 Å in a flexible network, if its bonds match), and the main spins and their couplings within 15%, in HSE06 or on a mesh if one was run. Spins and tensors are averaged over it, since the supercell and its k-point often have less symmetry than the defect. Where they split like nuclei by more than that, the group found is too low. A shell is the nuclei of one element that lie about as far from the defect's middle and whose principal values match within about 5% of the largest, by symmetry or by chance. Its values are their mean, and its place, neighbours and axis are those of one of them. Only the defect's own atoms, those with the most spin and the most strongly coupled are given, and none that lies nearly as close to the defect's image in the next cell. The values are for one frozen structure, whose spin can be gathered on fewer atoms than ESR finds. A real centre that hops or tunnels between like distortions shows their average, and one on another of the host's sites may differ.", "approximate_point_group": "C1", "shells": [{"nucleus": "²⁷Al", "count": 1, "role": "the defect's own", "place_Å": "-1.46 1.49 0.14", "from_the_nearest_atom_with_the_most_spin_Å": 1.97, "neighbours": "5 O at 1.85 to 1.97 Å", "spin_on_each_atom": {"HSE06": -0.01, "DD-PBE0": -0.01, "r²SCAN": -0.01, "PBEsol": -0.008}, "spin_in_its_sphere_in_HSE06": {"s": -0.003, "p": -0.005, "d": -0.002}, "isotropic_a_MHz": {"HSE06": -21.7, "DD-PBE0": -21.7, "r²SCAN": -20.9, "PBEsol": -19.5}, "axial_b_MHz": {"HSE06": 0.89, "DD-PBE0": 0.9, "r²SCAN": 0.7, "PBEsol": 0.65}, "principal_values_in_HSE06_MHz": [-22.6, -22.5, -19.9], "axis_of_b_in_HSE06": "-0.48 0.47 0.74", "quadrupole_coupling_eQVzz/h_MHz": {"HSE06": 3.19, "DD-PBE0": 3.22, "r²SCAN": 2.9, "PBEsol": 2.88}, "η_in_HSE06": 0.68}, {"nucleus": "²⁷Al", "count": 1, "role": "the defect's own", "place_Å": "1.46 -1.49 -0.14", "from_the_nearest_atom_with_the_most_spin_Å": 3.02, "neighbours": "4 O at 1.82 to 1.88 Å", "spin_on_each_atom": {"HSE06": -0.004, "DD-PBE0": -0.004, "r²SCAN": -0.005, "PBEsol": -0.004}, "spin_in_its_sphere_in_HSE06": {"s": -0.001, "p": -0.001, "d": -0.001}, "isotropic_a_MHz": {"HSE06": -4.6, "DD-PBE0": -4.47, "r²SCAN": -5.69, "PBEsol": -6.74}, "axial_b_MHz": {"HSE06": 0.38, "DD-PBE0": 0.39, "r²SCAN": 0.34, "PBEsol": 0.34}, "principal_values_in_HSE06_MHz": [-5.13, -4.82, -3.85], "axis_of_b_in_HSE06": "-0.60 0.74 -0.32", "quadrupole_coupling_eQVzz/h_MHz": {"HSE06": -5.21, "DD-PBE0": -5.23, "r²SCAN": -4.91, "PBEsol": -4.95}, "η_in_HSE06": 0.84}, {"nucleus": "¹⁷O", "count": 1, "role": "the one with the most spin in HSE06", "place_Å": "-0.48 0.53 -1.28", "neighbours": "1 Al at 1.97 Å and 2 Y at 2.50 to 2.52 Å", "spin_on_each_atom": {"HSE06": 0.836, "DD-PBE0": 0.847, "r²SCAN": 0.761, "PBEsol": 0.639}, "spin_in_its_sphere_in_HSE06": {"s": 0.012, "p": 0.671}, "isotropic_a_MHz": {"HSE06": -48.6, "DD-PBE0": -49.9, "r²SCAN": -93.3, "PBEsol": -26.1}, "core's_part_of_a_in_HSE06_MHz": 107, "axial_b_MHz": {"HSE06": -124, "DD-PBE0": -126, "r²SCAN": -115, "PBEsol": -94.1}, "principal_values_in_HSE06_MHz": [-297, 75.7, 75.5], "axis_of_b_in_HSE06": "-0.54 0.62 -0.57", "quadrupole_coupling_eQVzz/h_MHz": {"HSE06": -13.7, "DD-PBE0": -13.9, "r²SCAN": -12.3, "PBEsol": -9.64}, "η_in_HSE06": 0.25}, {"nucleus": "¹⁷O", "count": 1, "place_Å": "-2.19 2.33 -1.34", "from_the_nearest_atom_with_the_most_spin_Å": 2.48, "neighbours": "1 Al at 1.85 Å and 3 Y at 2.34 to 2.38 Å", "spin_on_each_atom": {"HSE06": 0.096, "DD-PBE0": 0.092, "r²SCAN": 0.119, "PBEsol": 0.143}, "spin_in_its_sphere_in_HSE06": {"s": 0.004, "p": 0.087}, "isotropic_a_MHz": {"HSE06": -24.9, "DD-PBE0": -25.0, "r²SCAN": -29.9, "PBEsol": -19.3}, "core's_part_of_a_in_HSE06_MHz": 14.0, "axial_b_MHz": {"HSE06": -16.8, "DD-PBE0": -16.2, "r²SCAN": -20.1, "PBEsol": -22.5}, "principal_values_in_HSE06_MHz": [-58.5, -8.16, -8.01], "axis_of_b_in_HSE06": "-0.67 0.70 0.24", "quadrupole_coupling_eQVzz/h_MHz": {"HSE06": -1.46, "DD-PBE0": -1.44, "r²SCAN": -1.46, "PBEsol": -1.67}, "η_in_HSE06": 0.31}, {"nucleus": "¹⁷O", "count": 1, "place_Å": "0.70 -0.42 1.12", "from_the_nearest_atom_with_the_most_spin_Å": 2.84, "neighbours": "1 Al at 1.82 Å and 2 Y at 2.33 to 2.35 Å", "spin_on_each_atom": {"HSE06": 0.07, "DD-PBE0": 0.065, "r²SCAN": 0.106, "PBEsol": 0.158}, "spin_in_its_sphere_in_HSE06": {"s": 0.002, "p": 0.063}, "isotropic_a_MHz": {"HSE06": -11.3, "DD-PBE0": -11.2, "r²SCAN": -17.6, "PBEsol": -10.3}, "core's_part_of_a_in_HSE06_MHz": 10.3, "axial_b_MHz": {"HSE06": -12.2, "DD-PBE0": -11.4, "r²SCAN": -17.4, "PBEsol": -23.8}, "principal_values_in_HSE06_MHz": [-35.7, 0.92, 0.75], "axis_of_b_in_HSE06": "0.47 -0.39 0.79", "quadrupole_coupling_eQVzz/h_MHz": {"HSE06": -2.36, "DD-PBE0": -2.39, "r²SCAN": -2.02, "PBEsol": -1.73}, "η_in_HSE06": 0.26}, {"nucleus": "⁸⁹Y", "count": 2, "place_Å": "1.47 0.90 -2.79", "from_the_nearest_atom_with_the_most_spin_Å": 2.5, "neighbours": "6 O at 2.21 to 2.50 Å", "spin_on_each_atom": {"HSE06": -0.005, "DD-PBE0": -0.005, "r²SCAN": -0.005, "PBEsol": -0.005}, "spin_in_its_sphere_in_HSE06": {"s": -0.001, "p": -0.004, "d": -0.004}, "isotropic_a_MHz": {"HSE06": 4.6, "DD-PBE0": 4.61, "r²SCAN": 5.11, "PBEsol": 4.0}, "axial_b_MHz": {"HSE06": 0.18, "DD-PBE0": 0.2, "r²SCAN": 0.27, "PBEsol": 0.13}, "principal_values_in_HSE06_MHz": [4.97, 4.45, 4.38], "axis_of_b_in_HSE06": "0.74 -0.03 -0.67"}, {"nucleus": "⁸⁹Y", "count": 1, "place_Å": "-3.51 3.93 -0.19", "from_the_nearest_atom_with_the_most_spin_Å": 4.68, "neighbours": "6 O at 2.22 to 2.38 Å", "spin_on_each_atom": {"HSE06": 0.003, "DD-PBE0": 0.003, "r²SCAN": 0.004, "PBEsol": 0.005}, "spin_in_its_sphere_in_HSE06": {"p": 0.004, "d": 0.002, "f": 0.001}, "isotropic_a_MHz": {"HSE06": -1.79, "DD-PBE0": -1.85, "r²SCAN": -2.13, "PBEsol": -1.13}, "axial_b_MHz": {"HSE06": -0.83, "DD-PBE0": -0.79, "r²SCAN": -1.14, "PBEsol": -1.45}, "principal_values_in_HSE06_MHz": [-3.46, -0.97, -0.95], "axis_of_b_in_HSE06": "-0.59 0.63 0.51"}, {"nucleus": "⁸⁹Y", "count": 1, "place_Å": "-3.84 1.57 -2.81", "from_the_nearest_atom_with_the_most_spin_Å": 3.83, "neighbours": "6 O at 2.24 to 2.34 Å", "spin_on_each_atom": {"HSE06": -0.001, "DD-PBE0": -0.001, "r²SCAN": -0.001, "PBEsol": -0.001}, "spin_in_its_sphere_in_HSE06": {"p": -0.001, "d": -0.001}, "isotropic_a_MHz": {"HSE06": 1.03, "DD-PBE0": 0.98, "r²SCAN": 1.28, "PBEsol": 1.25}, "axial_b_MHz": {"HSE06": 0.03, "DD-PBE0": 0.03, "r²SCAN": 0.03, "PBEsol": 0.03}, "principal_values_in_HSE06_MHz": [1.08, 1.02, 0.98]}], "agreement_between_methods": {"about": "Each is against HSE06. The overlap is 1 − Σ|s − s′|/Σ(|s| + |s′|) over all atoms, and is 1 where their spins are the same. The counts and the mean are over the shells above that have a principal value of 5 MHz or more in HSE06, and the mean is of the changes' sizes, in the principal value whose axis lies nearest to that of HSE06's largest. DD-PBE0 has nearly HSE06's share of exact exchange in this host, so their agreement is little test.", "DD-PBE0": {"overlap_of_the_atoms'_spins": 0.99, "shells_with_the_same_sign_of_a": "5 of 5", "same_strongest_shell": true, "mean_change_in_the_largest_principal_value_percent": 2}, "r²SCAN": {"overlap_of_the_atoms'_spins": 0.93, "shells_with_the_same_sign_of_a": "5 of 5", "same_strongest_shell": true, "mean_change_in_the_largest_principal_value_percent": 20}, "PBEsol": {"overlap_of_the_atoms'_spins": 0.81, "shells_with_the_same_sign_of_a": "5 of 5", "same_strongest_shell": true, "mean_change_in_the_largest_principal_value_percent": 32}}, "host_crystal": {"space_group": "Ia-3", "primitive_cell_Å": ["5.3045 5.3045 5.3045", "5.3045 -5.3045 -5.3045", "-5.3045 5.3045 -5.3045"], "supercell_matrix": [[-1, 1, 0], [0, -1, 1], [1, 2, 1]], "nearest_image_Å": 15}, "run_times": ["a rough start in PBEsol or PBEsol+U, an HSE06 relaxation, and the couplings in HSE06 and then in the three other methods, in VASP (160 atoms): 5,271 s on 32 vCPUs (AMD EPYC)."]}